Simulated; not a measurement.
{"material": "amorphous SiO₂/largely crystalline HfO₂ with an oxide layer of 75% Sn and 25% Sr", "family": "dipole layers between amorphous silica and largely crystalline hafnia", "design": {"dopant": "Sr", "codopant": "Sn", "share": 75}, "added_cations_1e14_per_cm2": {"Sn": 5.44, "Sr": 1.81}, "method": "Learned potentials made this structure. NEP89 quenched the two films, and PET-MAD relaxed them, and then, with every mass set to 25 u, melted the middle of the stack at 5000 K, held it at 3200 K for 4.5 ps, cooled it to 1400 K in 9 ps and then to 100 K, and relaxed it. r²SCAN at 500 eV (PAW, Γ point, dipole correction) then relaxed it for up to 12 steps, towards 0.12 eV/Å. Atoms tagged 0 stayed where the potentials put them, and those tagged 2 moved as one body. The undoped stacks' and crystalline oxides' values were calculated beforehand in the DFT code, with the same PAW files. A threshold shift is the vacuum step of a blank, which is the same stack with a layer of HfO₂, less this stack's.", "check_against_measurements": "This method missed its check: for six elements, differences between mean shifts were 0.32 V off, where 0.25 was allowed and predicting no change gives 0.44. That supports a large change's direction, and not its size. The other quantities are unchecked. No measured shift was compared for Sn. Measured with Sr alone, in other stacks: the most negative of five caps of unknown dose (Kirsch et al., Applied Physics Letters, 2008), whose shifts were 0.25 to 0.6 V in size (Sivasubramani et al., VLSI Symposium 2007).", "limits": "There is no silicon channel, gate metal or fixed charge, and the layer was put at the interface by hand. The potentials have no explicit long-range electrostatics. PET-MAD's energies favour large dipoles more than r²SCAN's do, so it probably exaggerates differences between layers. The slab's free faces can set its gap. The melt's height is fixed by an assumed volume for each oxide, which the added thickness mostly repeats.", "note": "This is one small glass. Its step scatters from glass to glass by 0.6 to 1.2 V, depending on the layer, so only the mean of many is a prediction. A state's shares are as the DFT code divides it among the atoms, and another division would give other shares.", "zero_of_the_shifts": "The blank only adds HfO₂ to HfO₂, which should shift nothing, yet its vacuum step lies 0.26 ± 0.05 V from that of the stack with no layer, for an unknown cause. So the zero of these shifts is unsure by about that much, and those from the blank were mostly more negative than the measured ones.", "threshold_shift_of_all_cells_V": {"mean": -0.288, "standard_error": 0.073, "cells": 123, "mean_from_the_stack_with_no_layer": -0.022}, "r2SCAN": {"vacuum_step_hafnia_less_silica_eV": -1.331, "slab_gap_eV": 1.993, "highest_filled_state_shares": {"O": 0.94, "Si": 0.04, "Hf": 0.0, "Sn": 0.0, "Sr": 0.02}, "lowest_empty_state_shares": {"O": 0.56, "Si": 0.03, "Hf": 0.01, "Sn": 0.38, "Sr": 0.01}, "threshold_shift_V": -1.055, "largest_force_left_eV_per_angstrom": 0.116, "dopants": {"Sn": {"effective_coordination_number": 4.87, "oxygen_bond_angstrom": 2.021, "share_of_its_oxygens_on_Si": 0.33, "share_of_its_oxygens_on_Hf": 0.58}, "Sr": {"effective_coordination_number": 4.33, "oxygen_bond_angstrom": 2.514, "share_of_its_oxygens_on_Si": 0.67, "share_of_its_oxygens_on_Hf": 0.0}}, "Si_O_Si_bridges": 41, "oxygens_on_one_Si": 14, "O_O_bonds": 0}, "structure_from_the_learned_potentials": {"cell_angstrom": [10.5, 10.5, 29.0], "elements": "O Si Si Si O O O Si O O O Si Si O Si O Si Si Si O Si O O Si O O O Si Si O O O O O Si O O Si O O Si O O O O Si O O Si O O O O Si O Si O O O Si Si O O Si O O O O O O O O Hf O O Hf O O O O Hf O O Hf Hf O Hf O O O Hf O Hf O O O O O Hf O Hf O O O Hf O O Hf O O Hf Hf O O Hf O O O O Hf Hf O O O O Hf O Hf O O Hf O O O Hf O O O Hf O Hf O O Hf Sn Sr O O O O O O Sn O Sn O O Sr Sn O O Sn Sn O O O", "tags": "1110001111100100011011100101100111000101100000110010101100000111001000012121221112122112221111122121211122121111212222112211112222121122222211211111111111111111111111", "positions_angstrom": [[2.089, 2.973, 14.23], [4.072, 4.067, 11.37], [6.428, 7.383, 9.114], [1.159, 3.825, 5.891], [6.919, 7.622, 5.906], [6.469, 1.469, 6.128], [10.381, 4.261, 9.859], [9.451, 1.09, 14.13], [9.638, 5.199, 20.163], [7.237, 2.522, 10.482], [3.922, 9.719, 11.322], [8.874, 3.632, 6.216], [10.361, 4.846, 8.391], [2.371, 0.703, 12.928], [3.841, 4.795, 5.694], [1.033, 4.197, 7.477], [7.846, 0.888, 6.805], [7.06, 1.039, 9.829], [4.623, 9.854, 9.833], [4.77, 3.497, 5.296], [7.037, 3.523, 11.768], [9.871, 0.648, 10.166], [1.89, 8.628, 12.616], [8.081, 8.376, 6.79], [1.217, 0.791, 8.127], [7.067, 6.642, 10.405], [1.856, 8.238, 7.308], [0.494, 4.746, 17.594], [0.544, 10.451, 9.319], [8.982, 2.022, 6.51], [10.392, 9.069, 8.76], [5.665, 4.418, 11.59], [5.363, 8.404, 9.833], [0.622, 4.468, 15.951], [2.26, 1.358, 7.025], [3.602, 4.779, 7.294], [3.718, 9.927, 8.518], [9.08, 0.022, 11.45], [2.317, 4.683, 5.102], [8.038, 0.946, 14.933], [3.175, 2.007, 13.494], [7.567, 8.204, 8.35], [1.594, 2.268, 5.876], [10.159, 4.002, 5.264], [4.715, 6.122, 5.373], [6.066, 3.047, 6.179], [3.034, 5.204, 11.764], [7.555, 10.431, 10.919], [0.318, 7.854, 7.784], [0.245, 6.421, 8.557], [1.644, 10.201, 10.481], [8.157, 9.908, 6.249], [9.242, 1.213, 12.533], [4.162, 3.597, 8.236], [6.93, 2.75, 13.181], [0.916, 2.964, 15.394], [7.372, 3.883, 5.654], [3.384, 2.216, 7.837], [7.768, 0.681, 8.391], [3.17, 9.232, 7.142], [5.41, 7.195, 6.383], [3.975, 3.83, 9.778], [8.283, 4.577, 11.95], [2.39, 9.985, 11.877], [5.585, 6.609, 7.898], [2.811, 0.039, 6.248], [5.478, 0.702, 9.742], [9.612, 7.793, 6.663], [8.996, 4.578, 7.539], [4.389, 8.449, 6.451], [5.712, 3.369, 7.75], [2.27, 7.557, 17.818], [4.265, 0.004, 23.469], [4.794, 4.205, 14.386], [5.738, 0.005, 22.084], [2.925, 0.027, 19.621], [2.973, 8.762, 23.841], [8.258, 7.003, 21.89], [7.086, 1.678, 20.274], [7.108, 8.619, 20.222], [2.996, 3.532, 19.692], [8.261, 3.504, 21.891], [9.549, 8.634, 19.288], [4.265, 3.504, 23.472], [6.85, 5.257, 22.376], [4.264, 9.013, 19.343], [6.14, 2.938, 14.966], [5.733, 7.006, 22.082], [0.166, 1.754, 23.892], [0.166, 8.756, 23.895], [7.814, 10.286, 16.55], [1.238, 1.902, 16.546], [8.621, 3.506, 19.823], [6.777, 10.378, 18.477], [4.919, 6.575, 19.248], [3.012, 0.005, 21.884], [5.413, 8.753, 23.897], [1.921, 8.761, 20.314], [9.517, 3.504, 23.472], [4.246, 1.721, 20.134], [1.599, 5.259, 22.37], [1.746, 1.87, 19.875], [9.625, 1.648, 20.015], [4.398, 1.572, 14.521], [1.603, 1.756, 22.369], [0.481, 7.008, 22.079], [6.631, 4.677, 16.116], [6.853, 1.754, 22.377], [4.672, 3.764, 18.576], [7.09, 5.218, 20.169], [5.932, 8.348, 18.473], [8.616, 6.826, 19.817], [5.737, 3.506, 22.085], [6.479, 6.844, 13.385], [1.602, 8.757, 22.368], [0.486, 0.006, 22.078], [0.164, 5.256, 23.895], [5.411, 5.256, 23.898], [10.0, 3.519, 18.161], [5.691, 1.891, 18.754], [9.515, 7.005, 23.472], [8.263, 10.498, 21.892], [2.292, 5.355, 20.311], [1.226, 10.197, 18.272], [7.375, 6.874, 18.167], [8.369, 10.474, 19.772], [3.01, 3.507, 21.888], [9.52, 0.002, 23.471], [8.224, 5.257, 23.846], [8.226, 1.757, 23.847], [0.213, 8.353, 17.581], [2.97, 5.261, 23.841], [3.771, 6.847, 14.341], [9.071, 0.649, 17.835], [6.851, 8.755, 22.375], [3.006, 7.014, 21.886], [0.485, 3.507, 22.08], [2.974, 1.758, 23.84], [4.262, 7.007, 23.47], [5.414, 1.754, 23.898], [3.062, 7.167, 19.737], [3.209, 9.534, 15.409], [8.224, 8.754, 23.848], [6.151, 5.176, 18.241], [3.012, 7.662, 15.961], [4.22, 7.232, 12.057], [10.418, 6.271, 17.853], [10.095, 2.53, 14.53], [0.986, 7.861, 15.488], [4.92, 6.793, 16.744], [3.74, 2.671, 12.141], [9.462, 9.081, 12.08], [8.032, 6.534, 12.173], [9.813, 6.697, 13.085], [0.341, 1.561, 18.311], [7.188, 3.391, 18.38], [9.082, 8.799, 16.486], [0.518, 4.441, 12.006], [5.493, 5.977, 14.972], [3.953, 0.797, 17.925], [5.967, 9.286, 16.458], [0.172, 8.482, 13.707], [4.515, 0.237, 16.135], [1.933, 4.228, 18.128], [6.024, 1.598, 16.558], [10.388, 10.313, 14.456]]}, "structure_after_r2SCAN": {"cell_angstrom": [10.5, 10.5, 29.0], "elements": "O Si Si Si O O O Si O O O Si Si O Si O Si Si Si O Si O O Si O O O Si Si O O O O O Si O O Si O O Si O O O O Si O O Si O O O O Si O Si O O O Si Si O O Si O O O O O O O O Hf O O Hf O O O O Hf O O Hf Hf O Hf O O O Hf O Hf O O O O O Hf O Hf O O O Hf O O Hf O O Hf Hf O O Hf O O O O Hf Hf O O O O Hf O Hf O O Hf O O O Hf O O O Hf O Hf O O Hf Sn Sr O O O O O O Sn O Sn O O Sr Sn O O Sn Sn O O O", "tags": "1110001111100100011011100101100111000101100000110010101100000111001000012121221112122112221111122121211122121111212222112211112222121122222211211111111111111111111111", "positions_angstrom": [[2.146, 2.882, 14.095], [4.046, 3.959, 11.365], [6.436, 7.366, 9.098], [1.159, 3.825, 5.891], [6.919, 7.622, 5.906], [6.469, 1.469, 6.128], [10.374, 4.265, 9.857], [9.49, 1.021, 14.036], [9.665, 4.914, 19.919], [7.221, 2.534, 10.369], [3.894, 9.646, 11.295], [8.874, 3.632, 6.216], [10.361, 4.846, 8.391], [2.327, 0.593, 12.9], [3.841, 4.795, 5.694], [1.033, 4.197, 7.477], [7.846, 0.888, 6.805], [7.041, 1.028, 9.804], [4.623, 9.825, 9.83], [4.77, 3.497, 5.296], [7.009, 3.454, 11.696], [9.851, 0.668, 10.091], [1.847, 8.515, 12.507], [8.081, 8.376, 6.79], [1.217, 0.791, 8.127], [7.072, 6.579, 10.355], [1.856, 8.238, 7.308], [0.489, 4.554, 17.42], [0.536, 10.451, 9.297], [8.982, 2.022, 6.51], [10.392, 9.069, 8.76], [5.63, 4.349, 11.593], [5.38, 8.384, 9.827], [0.682, 4.361, 15.777], [2.26, 1.358, 7.025], [3.602, 4.779, 7.294], [3.718, 9.927, 8.518], [9.092, 0.009, 11.374], [2.317, 4.683, 5.102], [8.049, 0.864, 14.784], [3.21, 1.874, 13.386], [7.567, 8.204, 8.35], [1.594, 2.268, 5.876], [10.159, 4.002, 5.264], [4.715, 6.122, 5.373], [6.066, 3.047, 6.179], [2.974, 5.052, 11.78], [7.549, 10.443, 10.906], [0.318, 7.854, 7.784], [0.245, 6.421, 8.557], [1.623, 10.193, 10.456], [8.157, 9.908, 6.249], [9.321, 1.188, 12.448], [4.162, 3.597, 8.236], [6.934, 2.562, 13.03], [0.988, 2.849, 15.256], [7.372, 3.883, 5.654], [3.384, 2.216, 7.837], [7.768, 0.681, 8.391], [3.17, 9.232, 7.142], [5.41, 7.195, 6.383], [3.973, 3.847, 9.763], [8.243, 4.499, 11.934], [2.359, 9.898, 11.834], [5.585, 6.609, 7.898], [2.811, 0.039, 6.248], [5.462, 0.681, 9.755], [9.612, 7.793, 6.663], [8.996, 4.578, 7.539], [4.389, 8.449, 6.451], [5.712, 3.369, 7.75], [2.248, 7.28, 17.586], [4.309, -0.262, 23.201], [4.784, 3.884, 14.264], [5.781, -0.261, 21.816], [2.95, -0.247, 19.354], [3.016, 8.495, 23.573], [8.301, 6.737, 21.622], [7.12, 1.412, 20.005], [7.127, 8.352, 19.963], [3.023, 3.272, 19.438], [8.305, 3.238, 21.623], [9.556, 8.402, 19.05], [4.309, 3.238, 23.204], [6.893, 4.991, 22.108], [4.277, 8.737, 19.062], [6.208, 2.682, 14.839], [5.776, 6.739, 21.814], [0.21, 1.488, 23.624], [0.21, 8.489, 23.626], [7.84, 10.044, 16.296], [1.327, 1.743, 16.358], [8.635, 3.236, 19.563], [6.831, 10.098, 18.213], [4.95, 6.307, 19.012], [3.056, -0.261, 21.615], [5.457, 8.487, 23.629], [1.939, 8.496, 20.037], [9.561, 3.238, 23.204], [4.27, 1.445, 19.87], [1.643, 4.993, 22.102], [1.776, 1.614, 19.593], [9.664, 1.387, 19.759], [4.426, 1.331, 14.357], [1.646, 1.49, 22.101], [0.525, 6.742, 21.811], [6.658, 4.449, 15.896], [6.896, 1.488, 22.109], [4.685, 3.49, 18.308], [7.132, 4.952, 19.904], [5.967, 8.08, 18.23], [8.662, 6.547, 19.545], [5.781, 3.239, 21.817], [6.409, 6.719, 13.312], [1.645, 8.491, 22.1], [0.53, -0.26, 21.81], [0.208, 4.99, 23.627], [5.454, 4.99, 23.63], [9.999, 3.286, 17.893], [5.714, 1.623, 18.503], [9.559, 6.739, 23.204], [8.307, 10.232, 21.623], [2.325, 5.092, 20.063], [1.246, 9.951, 17.996], [7.396, 6.606, 17.91], [8.41, 10.207, 19.52], [3.054, 3.241, 21.62], [9.564, -0.264, 23.203], [8.267, 4.991, 23.577], [8.27, 1.491, 23.578], [0.224, 8.142, 17.355], [3.014, 4.995, 23.573], [3.659, 6.461, 14.162], [9.111, 0.393, 17.576], [6.894, 8.489, 22.107], [3.049, 6.748, 21.618], [0.528, 3.241, 21.811], [3.017, 1.492, 23.572], [4.306, 6.74, 23.202], [5.458, 1.488, 23.63], [3.091, 6.897, 19.491], [3.312, 9.201, 15.113], [8.267, 8.488, 23.58], [6.163, 4.915, 18.001], [2.994, 7.374, 15.752], [4.101, 7.136, 11.954], [10.38, 6.067, 17.697], [10.13, 2.454, 14.442], [0.984, 7.685, 15.3], [4.906, 6.535, 16.517], [3.759, 2.491, 12.004], [9.481, 9.066, 11.98], [7.964, 6.436, 12.122], [9.736, 6.649, 12.977], [0.363, 1.32, 18.058], [7.199, 3.124, 18.119], [9.094, 8.548, 16.201], [0.473, 4.328, 12.029], [5.434, 5.688, 14.772], [3.961, 0.507, 17.662], [6.015, 9.01, 16.192], [0.119, 8.408, 13.603], [4.549, -0.065, 15.891], [1.931, 4.018, 17.926], [6.045, 1.299, 16.361], [10.394, 10.232, 14.39]]}, "run_times": ["melt and quench of 2 cells with the learned potential PET-MAD, 64 runs (166 atoms): 2,169 to 5,450 s each on 4 vCPUs (AMD EPYC, Intel Xeon).", "r²SCAN relaxation, 127 runs (166 atoms): 110 to 1,096 s each on 16 vCPUs (AMD EPYC, Intel Xeon).", "HSE06 single point, 4 runs (166 atoms): 696 to 1,161 s each on 16 vCPUs (Intel Xeon)."]}